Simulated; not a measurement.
{"title": "Diffusion of Li through NbC, by Nb vacancies", "series": ["Guests in NbC, on the Nb site", "Li in conducting carbides, on a metal's site"], "method": "Plane-wave PAW DFT in our DFT code, in a neutral periodic cell of the ideal crystal, of fixed size, at 0 K, with no zero-point energy or spin–orbit coupling. The learned potential PET-OMat-S 1.0 proposed starting structures, and gives none of the values. r²SCAN relaxed them with quicker settings: a 2×2×2 k-mesh, a smearing of 0.2 eV, coarser grids, larger cores for a host's late metals, and plane waves that fade out around 390 eV. r²SCAN's energies are single points at those structures, on a 5×5×5 mesh (interpolated from a coarser one) with that cutoff at 390 eV and a search for lower electronic and magnetic states, and are extrapolated from a smearing of 0.1 eV to none. PBEsol, RPBE and optB86b-vdW gave single points on the coarse mesh, with spin only where r²SCAN has moments and with those structures stretched to each one's own lattice, and take r²SCAN's correction for the mesh.", "search": "The potential found 28 forms and tried 114 paths between them. r²SCAN then made 18 relaxations, screened the saddles that could matter by single points, and made 3 climbing-image elastic bands, from bent starts. No saddle's vibrations were calculated. The search allows one vacancy, within 5.8 Å of the guest, and at most one host atom on a wrong site, so it leaves out clusters of vacancies. This is diffusion through the perfect lattice, while in a real film grain boundaries are often much faster.", "definitions": "The migration barrier is the highest saddle of the lowest path found on which the guest can travel without end, over the defect's lowest form. The pair has to travel as a whole, so the vacancy must also get round the guest, or leave it and come back. A binding energy is positive where the two attract. The activation energies are the highest saddle over the lone guest on its site, with and without the cost of making the vacancy, and hold at low temperature while few guests are paired. But where a vacancy costs less than the binding energy, most guests on these sites are paired in equilibrium, so the one with equilibrium vacancies counts from the pair, and equals the migration barrier. Clusters aren't allowed for. A guest that prefers another sort of site has to pay that difference too. A removed host atom goes to a reservoir at either of two limits. Each is where the host meets that pure element (body-centred cubic Nb; diamond) or, if that comes first, where the other element's vacancies cost nothing. Each method has its own limits, which are named as in r²SCAN. These are outer bounds, which ignore antisites, the host's other compounds and any that the guest would form. A relaxation volume is by how much the defect would swell a free crystal, and directions are on the conventional cell's three axes.", "known_errors": "Against measurements, the main method's activation energies with equilibrium vacancies, taken at a pure element's chemical potential or midway between the two and not at these records' narrower limits, were 51% off on average (2.25 eV, and at worst 101% too high, for Mo in MoSi₂) for 10 cases in TiC, ZrC, NbC, NiAl, MoSi₂, TiSi₂, CoSi₂ and TiN, and 9 were too high. That misses our mark for the values. The other functionals erred alike. The cell's size and the search's limits explain a part. The rest, which wasn't tested, is probably that real samples are off stoichiometry, and diffuse by clusters of defects or along boundaries. So diffusion in a real film may be many decades faster. The barrier wasn't checked apart from the other terms. In tests, a final mesh 1.6 times as dense moved 9 barriers by 0.01 eV on average (0.4% of their size, and 0.03 eV at most), and 21 vacancies' formation energies by 0.03 eV on average (1.4% of their size, and 0.13 eV at most). Cells of twice the size moved 14 barriers by 0.09 eV on average (3.0% of their size, and 0.39 eV at most), and 12 vacancies' formation energies by 0.07 eV on average (2.3% of their size, and 0.29 eV at most). VASP in our DFT code's place moved 7 barriers by 0.01 eV on average (0.3% of their size, and 0.02 eV at most), and 4 vacancies' formation energies by 0.01 eV on average (0.3% of their size, and 0.02 eV at most). The search can miss a lower path or form. Of 53 routes that a test searched again, twice as hard and with other potentials, 4 ended with a saddle or a resting form over 0.1 eV lower, and 2 with one that much higher, by up to 23% of the barrier. Binding energies are less sure in proportion. The denser mesh moved 7 of them by 0.03 eV on average (9% of their size, and 0.06 eV at most), and the larger cells moved 10 by 0.04 eV (10%, and 0.14 eV at most).", "doubts": ["Some of these results are doubtful; see the notes after them."], "host": {"name": "NbC", "structure": "rock salt", "space_group": "Fm-3m (225)", "r²SCAN lattice constants, Å": [4.482, 4.482, 4.482], "r²SCAN bulk modulus, GPa": 311, "supercell": "128 sites, at least 12.68 Å from their images", "formation energy, eV per atom": {"r²SCAN": -0.69, "PBEsol": -0.63, "RPBE": -0.61, "optB86b-vdW": -0.65}, "r²SCAN mean Bader charges, e": {"Nb": 1.85, "C": -1.85}, "r²SCAN chemical potentials, in eV from the pure elements'": {"Nb-rich (where C vacancies cost nothing)": {"Nb": -1.32, "C": -0.06}, "C-rich": {"Nb": -1.38, "C": 0.0}}}, "values": {"migration barrier, eV": {"r²SCAN": 4.27, "PBEsol": 4.58, "RPBE": 4.19, "optB86b-vdW": 4.43}, "vacancy's formation energy, eV": {"against pure Nb": {"r²SCAN": 4.43, "PBEsol": 4.94, "RPBE": 4.22, "optB86b-vdW": 4.68}, "Nb-rich (where C vacancies cost nothing)": {"r²SCAN": 3.11, "optB86b-vdW": 3.5}, "C-rich": {"r²SCAN": 3.04, "optB86b-vdW": 3.38}}, "activation energy with equilibrium vacancies, eV": {"Nb-rich (where C vacancies cost nothing)": {"r²SCAN": 7.6, "optB86b-vdW": 8.19}, "C-rich": {"r²SCAN": 7.54, "optB86b-vdW": 8.07}}, "binding energy of the lowest pair, eV": {"r²SCAN": -0.22, "PBEsol": -0.26, "RPBE": -0.25, "optB86b-vdW": -0.26}, "activation energy at a fixed concentration of vacancies, eV": {"r²SCAN": 4.49, "PBEsol": 4.84, "RPBE": 4.44, "optB86b-vdW": 4.69}, "r²SCAN binding energy of a pair 5.49 Å apart, eV": -0.22, "the path's highest hop that moves the guest": {"in which": "the guest moves 2.98 Å", "its top over the lowest pair, eV": {"r²SCAN": 1.83, "PBEsol": 1.88, "RPBE": 1.74, "optB86b-vdW": 1.85}}, "directions": "That barrier is for travel in all three dimensions.", "agreement": "r²SCAN, PBEsol, RPBE and optB86b-vdW put the migration barrier from 4.19 to 4.58 eV, a spread of 9% of r²SCAN's value."}, "rates": {"about": "Each is log₁₀ of a rate in s⁻¹, as ν exp(−E/kT) with that functional's energy. ν is 4.6 THz, the frequency in a sine-shaped well of the limiting hop's r²SCAN height, length and mass. That leaves out the entropy and the number of equivalent hops, which can add two or more decades, and an error of 0.1 eV is 0.75 decades at 400 °C.", "one pair's passages over the highest saddle": {"100 °C": {"r²SCAN": -45.0, "PBEsol": -49.2, "RPBE": -44.0, "optB86b-vdW": -47.2}, "400 °C": {"r²SCAN": -19.3, "PBEsol": -21.6, "RPBE": -18.7, "optB86b-vdW": -20.5}, "800 °C": {"r²SCAN": -7.4, "PBEsol": -8.9, "RPBE": -7.0, "optB86b-vdW": -8.1}}}, "the lowest form, in r²SCAN": {"form": "The guest is on a site of Nb, 0.02 Å from its centre. Empty site: Nb (5.5 Å from the guest).", "guest's nearest atoms' distances, Å": {"C": [2.27, 2.27, 2.27, 2.27, 2.29, 2.29]}, "guest's Bader charge, e": 0.88, "guest's Bader volume, Å³": 2.9, "guest's moment, μB": 0.0, "relaxation volume, Å³": -4.8, "atoms around the guest (x y z from it, Å)": "C 2.27 -0.01 0.00; C -0.01 2.27 0.00; C -0.01 -0.01 2.27; C -0.02 -0.02 -2.27; C -0.01 -2.29 0.00; C -2.29 -0.01 0.00; Nb 2.19 0.00 -2.21; Nb 0.00 2.19 -2.21; Nb 2.20 2.20 -0.04; Nb 2.18 -2.23 0.01; Nb -2.23 2.18 0.01; Nb -0.01 -2.20 2.22; Nb -2.20 -0.01 2.21; Nb -2.21 -2.21 -0.02; Nb -0.02 -2.21 -2.21; Nb -2.22 -0.02 -2.21; Nb 2.19 0.04 2.26; Nb 0.04 2.19 2.26"}, "the highest saddle, in r²SCAN": {"on a hop in which": "an atom of Nb moves 3.01 Å", "that atom's nearest atoms' distances, Å": {"C": [1.96, 2.02, 2.12, 2.23], "Li": [2.54]}, "guest's nearest atoms' distances, Å": {"C": [2.03, 2.12, 2.16, 2.36, 2.44], "Nb": [2.54]}, "guest's Bader charge, e": 0.86, "guest's Bader volume, Å³": 2.7, "guest's moment, μB": 0.0, "relaxation volume, Å³": 1.5, "atoms around the guest (x y z from it, Å)": "C -0.15 -2.01 0.19; C -0.14 0.29 -2.10; C 2.13 0.29 0.18; C -2.32 0.34 0.31; C -0.23 0.28 2.41; Nb -1.07 1.89 1.32; C 0.07 2.72 -0.04; Nb -0.17 -1.96 -2.04; Nb 2.08 -1.94 0.20; Nb 2.06 0.27 -2.01; Nb -2.33 0.37 -1.95; Nb -2.36 -1.95 0.19; Nb -0.13 -1.95 2.42; Nb 2.03 0.37 2.38; Nb -0.18 2.53 -2.08; Nb 2.12 2.52 0.22"}, "path": {"about": "Energies here are r²SCAN's with the quicker settings, over form A, which is the lowest with the final ones. These hops can be repeated without end, and each round advances the guest by 1.58 Å along [1 -1 0] on average.", "forms": {"A": {"energy, eV": 0.0, "form": "The guest is on a site of Nb, 0.02 Å from its centre. Empty site: Nb (5.5 Å from the guest)."}, "B": {"energy, eV": 0.57, "form": "The guest is on a site of Nb, 0.09 Å from its centre. Empty site: Nb (3.1 Å from the guest)."}}, "hops": [{"from": "B", "to": "B", "in which": "an atom of Nb moves 3.01 Å", "top, eV": 4.26}, {"from": "B", "to": "B", "in which": "the guest moves 2.98 Å", "top, eV": 1.85}]}, "notes_on_the_results": {"doubts": ["In PBEsol and RPBE, unlike r²SCAN, this ideal crystal would gain by forming vacancies or its elements at any chemical potentials, so they have no values at the limits. In PBEsol that may come only from a slight distortion of the perfect supercell.", "In r²SCAN the guest and a vacancy on the Nb sites still repel by 0.22 eV when 5.49 Å apart. If that comes from the cell's size, that site's solution, binding and activation energies are off by up to as much."]}, "run_times": ["r²SCAN relaxation of the perfect supercell, in our DFT code (128 atoms): 99 s on 16 vCPUs (AMD EPYC).", "r²SCAN single points at the full cutoff, on the fine mesh with a search for lower electronic states, and on the coarse mesh, in our DFT code, 2 runs (127 to 128 atoms): 658 to 736 s each on 16 vCPUs (AMD EPYC).", "single points in PBEsol, RPBE, optB86b-vdW, in our DFT code, 2 runs (127 to 128 atoms): 96 s each on 8 vCPUs (AMD EPYC).", "relaxations of a reference crystal or molecule in each functional, in our DFT code, 8 runs (1 to 8 atoms): 4 to 13 s each on 8 vCPUs (AMD EPYC).", "a search for forms and paths with the learned potential PET-OMat-S 1.0, which only proposes structures (127 atoms): 1,230 s on 8 vCPUs (Intel Xeon).", "a stretch of the search for the lowest path, which is many r²SCAN relaxations and elastic bands, in our DFT code (127 atoms): 107 s on one H100.", "r²SCAN single points at the full cutoff, on the fine mesh with a search for lower electronic states, and on the coarse mesh, in our DFT code, 4 runs (127 to 128 atoms): 25 to 29 s each on one H100.", "single points in PBEsol, RPBE, optB86b-vdW, in our DFT code, 2 runs (127 to 128 atoms): 11 to 17 s each on one H100.", "a search for single sites' forms with the learned potential PET-OMat-S 1.0, which only proposes structures, 2 runs (127 to 128 atoms): 112 to 439 s each on 4 vCPUs (AMD EPYC).", "r²SCAN relaxations of one site, in our DFT code, 2 runs (127 to 128 atoms): 144 to 807 s each on 8 vCPUs (AMD EPYC, Intel Xeon 6975P-C)."]}